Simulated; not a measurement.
{"step": "Ir(CH2CHCH2)* + H* → Ir* + CH3CHCH2*", "face": "IrAl(110)", "about": "Part of a network of reactions for the thermal atomic layer deposition of IrAl on itself. The slab was cut from the crystal at rev-vdW-DF2's lattice (a = 3.006 Å), and is 6.5 Å thick, with its lowest 50% of atoms held and Al and Ir outermost. In rev-vdW-DF2 it had the lowest surface energy, by only 1 to 3%, of 8 endings of 5 low-index faces that aren't polar, each in its smallest cell, at chemical potentials midway between those of the film's equilibria with its two neighbouring solids. In rev-vdW-DF2's tests of this slab with Cl, CO and an adatom, a finer k-mesh than the energies' moved an energy of adsorption by up to 0.04 eV (2.2%), a wider cell (where the site was the same) by 0.02 eV (1.0%), and more held layers by 0.08 eV (4.1%), where the percentages are of those energies' mean size.", "method": "Plane-wave PAW DFT in our DFT code. rev-vdW-DF2 made the structures and vibrations, from starts that learned potentials proposed, and r²SCAN+rVV10, optB88-vdW and RPBE are single points on those structures. optB88-vdW is close kin to rev-vdW-DF2, so their agreement shows little, and RPBE has no dispersion, so it binds large fragments too weakly. A star marks what is adsorbed. Each fragment is alone in its cell on a clean face, where a film that grows is crowded and rough. Energies are electronic, with no zero-point energy unless they say so. The slab is Al32Ir32, with its lowest 32 atoms held, in a cell of 1.02 nm² by 25 Å, with a dipole correction. Its k-mesh is 2×2 shifted for structures and 3×3 for energies, which are extrapolated from a Gaussian smearing of 0.2 eV. Each energy had a search for lower electronic states. rev-vdW-DF2's also tested for a magnet, and the other methods have spin only where it found one. Wavenumbers are with the slab held still, so by the reduced mass the stretch of a bond to one of its atoms is too low, by up to about half where that atom is much the lighter. Reactants and products are each at their lowest found, and apart, from runs that aren't among those timed here. Atoms count as bonded within 1.22 times the sum of their covalent radii plus 0.1 Å, and hollows of different stacking aren't told apart.", "search": "The learned potential PET-MAD began 32 scans, and refined the lowest, which it also tried at 24 other places. Another learned potential climbed from 32 copies of the lowest tops. DFT tried 2 of the lowest paths, and a lower one may exist. Moves between sites and conformers are taken to be faster than the step. One calculator jumped between all these structures, which is the likely cause of any warning on its trajectory's energy.", "known_errors": ["Against 15 barriers of small molecules on Ru, Rh, Ir and NiAl, derived from measurements (three are those of functionals that match molecular beams, one of them RPBE), the mean absolute error was 0.41 eV (46% of the mean size) in rev-vdW-DF2, 0.50 (55%) in r²SCAN+rVV10, 0.35 (39%) in optB88-vdW and 0.16 (18%) in RPBE. On average rev-vdW-DF2 put the 7 from the gas 0.56 eV (77%) too low, the 5 splittings on the surface 0.29 eV (31%) too low and the 3 recombinations 0.28 eV (22%) too high. In rev-vdW-DF2, 29 differences between them of over 0.2 eV (0.87 on average) were 58% off, and 86% had the right sign. So rev-vdW-DF2 missed our pass mark (0.2 eV and 25%, with differences under 50% off and 85% right in sign). RPBE met it. Trends between faces are barely tested. No measured case had a halogen, a precursor or a large ligand, or was on Mo or a silicide.", "In all 26 whole reactions that were checked against tabulated enthalpies (of metal halides, carbonyls and RuO₄), all four methods put the way from the gaseous precursor to the film too far uphill, by a mean 1.6 to 1.9 eV a molecule (47% to 57% of the mean size). Their spread doesn't show this error, and how it's shared among the steps is unknown.", "A random 162 steps were searched again on PET-MAD alone, about three times as hard and from another seed. In rev-vdW-DF2 its top was over 0.1 eV lower (about 14% of a typical barrier) in 24, and that much higher in 11. Only 10 of the lower ones were converged saddles that lead to the products, and those were at most 0.5 eV lower.", "As a test of the program alone, VASP made r²SCAN+rVV10 single points on the same structures for 1099 steps of smaller fragments without spin. Its barriers differed from our DFT code's by a mean 0.004 eV (0.6% of their mean size), and by at most 0.03."], "outcome": "The top is a saddle that was converged on DFT's forces, with a negative curvature along its mode. DFT relaxations from its two sides gave the structures before and after it. Those could stop at 0.05 eV/Å, so either may be a shelf and no true minimum.", "top_above_the_reactants_eV": {"rev-vdW-DF2": 1.37, "r²SCAN+rVV10": 1.44, "optB88-vdW": 1.43, "RPBE": 1.65, "range": "0.28 eV, 19% of their mean size (0.07 eV without RPBE)"}, "reaction_energy_eV": {"rev-vdW-DF2": 0.82, "r²SCAN+rVV10": 0.93, "optB88-vdW": 0.78, "RPBE": 0.94, "range": "0.16 eV, 18% of their mean size (0.15 eV without RPBE)", "signs": "agree"}, "rates": {"about": "By transition-state theory, at kT/h over the highest in free energy of the top and the two sides, with no tunnelling, diffusion or count of equivalent paths. Where two fragments meet, a constant is per site, and is to be multiplied by both coverages. The adsorbate's atoms vibrate harmonically on a rigid slab, with imaginary modes and those under 50 cm⁻¹ raised to that, which understates the entropy of what is loosely bound.", "°C": [200, 300, 400], "forward": {"rev-vdW-DF2_zero_point_change_to_the_top_eV": -0.04, "rev-vdW-DF2_prefactor_over_the_top_at_300_°C_per_s": "1.0e+12", "log10_rate_constant_per_s": {"rev-vdW-DF2": [-2.1, 0.3, 2.1], "r²SCAN+rVV10": [-2.9, -0.3, 1.5], "optB88-vdW": [-2.8, -0.2, 1.6], "RPBE": [-5.1, -2.1, 0.0], "range": [3.0, 2.4, 2.1], "range_without_RPBE": [0.8, 0.6, 0.6]}}, "backward": {"rev-vdW-DF2_zero_point_change_to_the_top_eV": -0.16, "rev-vdW-DF2_prefactor_over_the_top_at_300_°C_per_s": "1.3e+12", "log10_rate_constant_per_s": {"rev-vdW-DF2": [7.9, 8.7, 9.3], "r²SCAN+rVV10": [8.4, 9.1, 9.6], "optB88-vdW": [6.9, 7.8, 8.5], "RPBE": [6.3, 7.4, 8.1], "range": [2.1, 1.7, 1.5], "range_without_RPBE": [1.5, 1.3, 1.1]}}}, "in_rev-vdW-DF2": {"apart": {"Ir(CH2CHCH2)*": "Ir to 2 Al and 1 Ir", "H*": "H to 1 Ir", "Ir*": "Ir to 2 Al and 2 Ir", "CH3CHCH2*": "C to 1 Ir (×2)"}, "along_the_path": {"before": {"eV_against_the_top_on_the_structures_mesh": -0.35, "parting_Ir1–C7_Å": 2.1, "forming_C7–H10_Å": 2.31, "bonded": "Ir to 2 Al and 2 Ir; C to 1 Ir (×2); H to 1 Ir"}, "top": {"eV_against_the_top_on_the_structures_mesh": 0.0, "parting_Ir1–C7_Å": 2.25, "forming_C7–H10_Å": 1.47, "bonded": "Ir to 2 Al and 2 Ir; C to 1 Ir (×2)"}, "after": {"eV_against_the_top_on_the_structures_mesh": -0.53, "parting_Ir1–C7_Å": 4.31, "forming_C7–H10_Å": 1.1, "bonded": "Ir to 2 Al and 2 Ir; C to 1 Ir (×2)"}}, "at_the_top": {"bonds_to_the_slab_Å": {"Ir1–Al(s)": [2.31, 2.4], "Ir1–Ir(s)": [2.74, 2.8], "C2–Ir(s)": [2.23], "C5–Ir(s)": [2.32]}, "own_bonds_Å": {"C2–C5": 1.42, "Ir1–C7": 2.25, "C5–C7": 1.51, "Ir1–H10": 1.69}, "bader_charge_e": -1.12, "bader_charges_e": {"Ir1": -0.96, "C2": -0.16, "C5": -0.06, "C7": -0.13}, "work_function_eV": {"clean": 5.22, "with_it": 4.46}, "d_band_centre_of_the_bonded_atoms_when_clean_eV": -1.69, "largest_move_of_a_slab_atom_Å": 0.27, "wavenumbers_cm-1": "746i 75 110 115 131 144 215 296 397 420 460 591 723 802 870 884 982 1012 1092 1147 1212 1347 1375 1443 1685 2864 2959 2980 3030 3070", "structure_Å": "Ir1 0.00 0.00 1.55; C2 -3.15 -2.06 2.04; H3 -2.23 -2.62 2.26; H4 -4.07 -2.60 2.29; C5 -3.11 -0.65 2.25; H6 -4.05 -0.17 2.56; C7 -1.87 0.02 2.79; H8 -2.13 0.87 3.43; H9 -1.29 -0.69 3.42; H10 -1.38 0.95 1.78; Al(s) 1.13 1.43 -0.01; Al(s) -0.76 -1.35 -0.17; Ir(s) -1.61 1.34 -0.22; Ir(s) 1.89 -1.14 -0.17; Ir(s) -3.38 -1.17 0.01"}}, "run_times": ["a search for a fragment's poses with the learned potential PET-MAD (73 atoms): 924 s on 16 vCPUs (Intel Xeon).", "a search for a step's saddles with the learned potential PET-MAD (74 atoms): 1,142 s on 16 vCPUs (AMD EPYC).", "rev-vdW-DF2 search for a saddle and its ends in our DFT code, with the learned potential PET-MAD choosing the steps (74 atoms): 764 s on 16 vCPUs (Intel Xeon).", "rev-vdW-DF2 relaxation of a slab in our DFT code (64 atoms): 18 s on 16 vCPUs (AMD EPYC).", "rev-vdW-DF2 single point on a slab in our DFT code, with a search for lower electronic states, 3 runs (64 to 74 atoms): 13 to 415 s each on 16 vCPUs (AMD EPYC, Intel Xeon).", "r²SCAN+rVV10 single point on a slab in our DFT code, with a search for lower electronic states, 2 runs (64 to 74 atoms): 79 to 401 s each on 16 vCPUs (AMD EPYC, Intel Xeon).", "optB88-vdW single point on a slab in our DFT code, with a search for lower electronic states, 2 runs (64 to 74 atoms): 30 to 177 s each on 16 vCPUs (AMD EPYC, Intel Xeon).", "RPBE single point on a slab in our DFT code, with a search for lower electronic states, 2 runs (64 to 74 atoms): 19 to 41 s each on 16 vCPUs (AMD EPYC).", "searches for saddles and their ends with a learned potential, and not DFT (74 atoms): 32 s on one shared H100.", "rev-vdW-DF2 force constants of an adsorbate by finite differences in our DFT code, 2 runs (74 atoms): 434 to 458 s each on 16 vCPUs (AMD EPYC, Intel Xeon)."]}